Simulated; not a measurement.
{"title": "an adsorbed WOF₂ taking F from the terrace, and leaving as WOF₃, on W(110) with 4 F on the cell's terrace", "sort": "a metal adatom's uptake of a ligand, and its desorption", "process": "chemical etching, by neutral molecules or atoms in a vacuum, with no ions, light or solvent", "equation": "*WOF₂ + *F → WOF₃(g)", "notation": "A star marks an atom or group that is bound to the metal, and (g) one molecule in the gas. The adatom is written with every ligand that touches it, whether or not that also touches the terrace.", "surface": "W(110), with one W adatom as *WOF₂, and 4 further F on the terrace in each cell (3.5 per nm²). A learned potential relaxed 240 arrangements, and DFT 3 of the lowest that have just those ligands on the adatom, a further F near it and a whole terrace. The lowest that kept those ligands and the terrace in DFT began the search for paths. But the energies count from a form that r²SCAN+rVV10 puts about 0.16 eV lower. It came from a later check, which compared the minima that DFT had already met with any new ones that a learned potential proposed and DFT relaxed, with the further F at any distance. Another may be lower still.", "series": [{"series": "A metal's adatom takes a ligand from the terrace and desorbs (the element that it takes: F; the atoms of that element that it already has: 2; its other ligands, which are O atoms: 1; the atoms of that element on the cell's terrace: 4)", "what_changes": "the metal and its face", "here": "W on W(110)"}, {"series": "A metal's adatom takes a ligand from the terrace and desorbs (the metal and its face: W on W(110); the atoms of that element that it already has: 2; its other ligands, which are O atoms: 1; the atoms of that element on the cell's terrace: 4)", "what_changes": "the element that it takes", "here": "F"}, {"series": "A metal's adatom takes a ligand from the terrace and desorbs (the metal and its face: W on W(110); the element that it takes: F; its other ligands, which are O atoms: 1; the atoms of that element on the cell's terrace: 4)", "what_changes": "the atoms of that element that it already has", "here": 2}, {"series": "A metal's adatom takes a ligand from the terrace and desorbs (the metal and its face: W on W(110); the element that it takes: F; the atoms of that element that it already has: 2; the atoms of that element on the cell's terrace: 4)", "what_changes": "its other ligands, which are O atoms", "here": 1}, {"series": "A metal's adatom takes a ligand from the terrace and desorbs (the metal and its face: W on W(110); the element that it takes: F; the atoms of that element that it already has: 2; its other ligands, which are O atoms: 1)", "what_changes": "the atoms of that element on the cell's terrace", "here": 4}], "method": {"slab": "The slab was cut from the bulk crystal, with 4 atomic layers. The lowest 2 are held at the bulk's places. For this record DFT relaxed all but the 32 held atoms of the slab's 72 (W₆₅OF₆), in a periodic cell of 10.95 by 10.95 Å at 109° (1.13 nm²) that is 22.5 Å high.", "dft": "Plane-wave PAW DFT, with a cutoff of 570 eV (around which the plane waves fade out), a 3×3 mesh of k-points centred on Γ, Gaussian smearing of 0.2 eV and a dipole correction. Each gas is one molecule in a box, at the same cutoff. Structures were converged on r²SCAN+rVV10's own forces, to 0.03 eV/Å unless a doubt says otherwise, by our optimiser, in which a learned potential only chooses the next point. Each energy is then a single point with a search for lower electronic states, magnetic ones included. The values in rev-vdW-DF2 and RPBE are such single points on r²SCAN+rVV10's structures, and not those methods' own minima or saddles. RPBE has no dispersion term, so can put a state that dispersion binds, as it does a large adsorbed molecule, far too high.", "search": "Paths were searched with the potential PET-MAD (PET-MAD-S 1.6, learned from r²SCAN without spin), with D3(BJ) added. From 2 choices of reacting atoms it relaxed 398 poses with the bonds half made, tried to climb from 52 of them to saddles, and drove the bonds from 40 other starts, and found 74 paths, repeats included. The choices were of these sorts: with F pulled along the terrace; with F pulled off the terrace. 6 of the lowest paths were then tried in DFT. Each saddle has a negative curvature in DFT, and was followed down on both sides. A lower path, or another reaction altogether, may exist. Beside those counts, a second search from 61 new starts, with another learned potential, offered DFT three further paths. A further search with the first potential set a terrace's F down all around the group, and pulled it in from 8 places where it came to rest. That gave no path, or none that looked clearly better, for DFT to follow. The path from those searches leaves out a move of over 1 Å on the terrace. So a learned potential tried 257 hops, turns and uptakes, in search of a whole route, with any minima that the terrace's symmetry or an exchange of like atoms relates taken as one. DFT sized 1 route, by a few steps of relaxation at new minima, and across the proposed modes of new saddles. The record gives the best that DFT then followed, with each saddle converged and followed down on both sides. ", "zero_point_terms": "They are harmonic, from the vibrations of 8 atoms at and around the reacting bonds, with all the others held.", "warnings": "The optimiser's points go through the program's interface for dynamics, which can warn of a trajectory's energy whenever the search jumps to an unrelated structure. A real change of electronic state at a given structure shows against its single point, and is then listed as a doubt."}, "known_errors": ["This sort of step hasn't been checked against measurements. In a related check of 14 measured bonds of H, O, Cl and I atoms to metals, r²SCAN+rVV10 overbound by a mean 12% (28% in the four with a halogen), where RPBE erred by 5%.", "In 25 such steps whose site and path were searched again, from other seeds and harder, the barrier moved by a mean 0.09 eV (16%). It fell by 0.1 to 0.2 eV in four, and rose by 0.1 to 0.5 eV in six. ", "Energies are electronic ones, extrapolated to no smearing, with no zero-point, thermal or entropy terms and no spin–orbit coupling. They hold for this slab and coverage, and the slab's size wasn't varied for this case.", "The adatom stands for one that a step edge, an ion or earlier etching has supplied, and the cost of making it isn't included. Real metals often etch through a thicker reacted layer, or as dimers and trimers, which weren't calculated."], "doubts": ["The leaving molecule has an open shell, for which semilocal DFT without spin–orbit coupling is less sure. That bears only on the energies to the gas."], "reacting_bonds": {"mechanism_searched": "The adatom binds one more F, which may also stay bound to the terrace. The path ends at the adsorbed WOF₃, if that has a minimum, and the desorption is then given only as an energy.", "bonds_to_form": ["W65–F69"], "bonds_free_to_break_or_stay": ["W61–F69", "W62–F69"]}, "outcome": "One saddle was found on the path. The step's largest rise is from the surface before the step to the products apart. At the path's end the new ligand is on 2 terrace atoms.", "values": [{"quantity": "barrier", "definition": "The energy of the saddle less that of the surface before the step.", "eV": {"r²SCAN+rVV10": 0.8, "rev-vdW-DF2": 0.71, "RPBE": 0.55}, "agreement": "The slab's 2 methods with dispersion span 0.09 eV, or 11% of r²SCAN+rVV10's value.", "zero_point_term_to_add_eV": {"r²SCAN+rVV10": 0.0}}, {"quantity": "reverse barrier", "definition": "The energy of the saddle less that of the path's end.", "eV": {"r²SCAN+rVV10": 0.06, "rev-vdW-DF2": 0.07, "RPBE": 0.02}, "agreement": "The slab's 2 methods with dispersion span 0.01 eV.", "zero_point_term_to_add_eV": {"r²SCAN+rVV10": -0.01}}, {"quantity": "largest rise", "definition": "Each method's own largest rise from one state to a later one, between the reactants and the products, among the states that it calculated. In r²SCAN+rVV10 it's from the surface before the step to the products apart.", "eV": {"r²SCAN+rVV10": 5.18, "rev-vdW-DF2": 4.65, "RPBE": 3.27}, "agreement": "The slab's 2 methods with dispersion span 0.53 eV, or 10% of r²SCAN+rVV10's value.", "zero_point_term_to_add_eV": {"r²SCAN+rVV10": -0.03}}, {"quantity": "reaction energy", "definition": "The energy of the products apart less that of the surface before the step. It's negative where the step releases energy. The surface after is the lowest of 3 relaxed forms.", "eV": {"r²SCAN+rVV10": 5.18, "rev-vdW-DF2": 4.65, "RPBE": 3.27}, "agreement": "The slab's 2 methods with dispersion agree on the sign, and span 0.53 eV, or 10% of r²SCAN+rVV10's value. RPBE, without dispersion, has the same sign as r²SCAN+rVV10.", "zero_point_term_to_add_eV": {"r²SCAN+rVV10": -0.03}}, {"quantity": "reaction energy before anything leaves", "definition": "The energy of the path's end less that of the surface before the step. The path's end may not be the adsorbed product's lowest form.", "eV": {"r²SCAN+rVV10": 0.74, "rev-vdW-DF2": 0.64, "RPBE": 0.53}, "agreement": "The slab's 2 methods with dispersion agree on the sign, and span 0.10 eV, or 14% of r²SCAN+rVV10's value. RPBE, without dispersion, has the same sign as r²SCAN+rVV10.", "zero_point_term_to_add_eV": {"r²SCAN+rVV10": 0.01}}, {"quantity": "desorption energy of what leaves", "definition": "The energy of the products apart less that of the path's end. It includes the surface's relaxation afterwards, and no barrier to it was searched for. The path's end may not be the adsorbed product's lowest form.", "eV": {"r²SCAN+rVV10": 4.45, "rev-vdW-DF2": 4.01, "RPBE": 2.74}, "agreement": "The slab's 2 methods with dispersion agree on the sign, and span 0.44 eV, or 10% of r²SCAN+rVV10's value. RPBE, without dispersion, has the same sign as r²SCAN+rVV10.", "zero_point_term_to_add_eV": {"r²SCAN+rVV10": -0.04}}, {"quantity": "reaction energy to the lowest adsorbed product found", "definition": "The energy of the lowest adsorbed product found, less that of the surface before the step. It came from a later check, which compared the minima that DFT had already met with any new ones that a learned potential proposed and DFT relaxed. No path to it is given. In it the adatom is on 4 terrace atoms, and has O at 1.85 Å (on 1 terrace atom), F at 1.86 Å (clear of the terrace), F at 2.01 Å (on 1 terrace atom) and F at 2.01 Å (on 1 terrace atom).", "eV": {"r²SCAN+rVV10": -0.03, "rev-vdW-DF2": -0.01, "RPBE": -0.04}, "agreement": "The slab's 2 methods with dispersion agree on the sign, and span 0.02 eV."}, {"quantity": "desorption energy from the lowest adsorbed product found", "definition": "The energy of the products apart less that of this adsorbed product. No barrier to it was searched for.", "eV": {"r²SCAN+rVV10": 5.21, "rev-vdW-DF2": 4.67, "RPBE": 3.31}, "agreement": "The slab's 2 methods with dispersion agree on the sign, and span 0.54 eV, or 10% of r²SCAN+rVV10's value. RPBE, without dispersion, has the same sign as r²SCAN+rVV10."}], "rate_constants": {"about": "log₁₀ of rates in s⁻¹ over one saddle at one site, by harmonic transition-state theory. Each takes its method's energies, and r²SCAN+rVV10's quantum vibrations of the atoms that the zero-point terms cover, with those under 50 cm⁻¹ raised to that. The spread is that of the methods with dispersion. It isn't the whole error, since tunnelling, other paths, anharmonic motion and the other atoms' entropy are left out. None is given where a barrier is too low for the theory, or from a molecule that the method binds by under 3kT. They haven't been checked against measurements, and aren't rates of growth or etching.", "tables": [{"of": "From the surface before the step over the saddle. The products lie above this saddle, so the whole step can be far slower.", "rates": [{"celsius": 25, "log10_per_second": {"r²SCAN+rVV10": -0.9, "rev-vdW-DF2": 0.6, "RPBE": 3.3}, "spread_in_decades": 1.5}, {"celsius": 250, "log10_per_second": {"r²SCAN+rVV10": 5.0, "rev-vdW-DF2": 5.8, "RPBE": 7.4}, "spread_in_decades": 0.8}, {"celsius": 600, "log10_per_second": {"r²SCAN+rVV10": 8.1, "rev-vdW-DF2": 8.6, "RPBE": 9.5}, "spread_in_decades": 0.5}]}, {"of": "Backwards from the path's end over the saddle.", "rates": [{"celsius": 25, "log10_per_second": {"r²SCAN+rVV10": 11.3, "rev-vdW-DF2": 11.2, "RPBE": null}, "spread_in_decades": 0.1}, {"celsius": 250, "log10_per_second": {"r²SCAN+rVV10": 11.7, "rev-vdW-DF2": 11.7, "RPBE": null}, "spread_in_decades": 0.0}, {"celsius": 600, "log10_per_second": {"r²SCAN+rVV10": 12.0, "rev-vdW-DF2": 12.0, "RPBE": null}, "spread_in_decades": 0.0}]}]}, "notes": ["In the surface after the step the other adsorbed F atoms are in the lowest arrangement that was relaxed for this record, so the energies to the gas include their rearranging."], "states": {"about": "All of these are r²SCAN+rVV10's, unless a key names another method. An atom's number is its place in the cell, and a bonded neighbour is any atom within about 1.3 times the sum of the covalent radii, which at a saddle can be a mere contact. Energies count from the surface before the step, with any arriving gas far away. An imaginary wavenumber is from DFT's curvature along a direction that the optimiser's model gave, so its size is a lower limit. Atoms' moments are Hirshfeld's. Where a molecule has no bound empty level, its LUMO is a state of its box. A d band's centre is taken from 10 eV below the Fermi level to 5 eV above. The dipole is the whole cell's, and is positive where its positive end is on top.", "in_order": [{"state": "the surface before the step", "is": "a minimum", "energy_eV": 0.0, "lengths_Å": {"W65–F69": 4.09, "W61–F69": 2.1, "W62–F69": 2.12}, "bonded_neighbours_Å": {"W61": "F69 2.10, 10 W at 2.64 to 3.25", "W62": "F69 2.12, 10 W at 2.63 to 3.36", "W65": "O66 1.86, F67 1.89, F68 2.10, W49 2.55, W54 2.67, W50 2.81, W53 2.92", "F69": "W61 2.10, W62 2.12"}, "bader_charges_e": {"W61": 0.25, "W62": 0.24, "W65": 1.43, "F69": -0.71}, "work_function_eV": 5.78, "d_band_centres_from_the_fermi_level_eV": {"W61": -0.25, "W62": -0.31, "W65": -0.46}, "dipole_e_Å": -0.44}, {"state": "the path's start", "is": "a minimum", "energy_eV": 0.0, "lengths_Å": {"W65–F69": 4.09, "W61–F69": 2.1, "W62–F69": 2.12}}, {"state": "the saddle", "is": "a saddle", "energy_eV": 0.8, "lengths_Å": {"W65–F69": 2.67, "W61–F69": 2.13, "W62–F69": 2.2}, "angles_deg": {"W61–F69–W65": 84, "W62–F69–W65": 121}, "imaginary_wavenumber_per_cm": 50, "bonded_neighbours_Å": {"W61": "F69 2.13, 11 W at 2.65 to 3.29", "W62": "F69 2.20, 10 W at 2.63 to 3.34", "W65": "O66 1.81, F68 1.84, F67 1.85, W49 2.51, W50 2.92, W61 3.24", "F69": "W61 2.13, W62 2.20"}, "bader_charges_e": {"W61": 0.27, "W62": 0.21, "W65": 1.87, "F69": -0.74}, "work_function_eV": 5.14, "dipole_e_Å": -0.03, "other_bonds_since_the_reactants": "W53–W65, W53–F68 and W54–W65 parted"}, {"state": "the path's end", "is": "a minimum", "energy_eV": 0.74, "lengths_Å": {"W65–F69": 2.22, "W61–F69": 2.15, "W62–F69": 2.39}, "bonded_neighbours_Å": {"W61": "F69 2.15, 11 W at 2.64 to 3.28", "W62": "F69 2.39, 10 W at 2.62 to 3.32", "W65": "O66 1.83, F68 1.84, F67 1.87, F69 2.22, W49 2.57, W50 2.91, W61 3.00", "F69": "W61 2.15, W65 2.22, W62 2.39"}, "bader_charges_e": {"W61": 0.24, "W62": 0.13, "W65": 1.9, "F69": -0.74}, "work_function_eV": 5.32, "dipole_e_Å": -0.15, "other_bonds_since_the_reactants": "W61–W65 formed, and W53–W65, W53–F68 and W54–W65 parted"}, {"state": "the surface after the step", "is": "a minimum", "bonded_neighbours_Å": {"W61": "10 W at 2.66 to 3.14", "W62": "F72 2.23, 10 W at 2.68 to 3.28"}, "bader_charges_e": {"W61": -0.04, "W62": 0.14}, "work_function_eV": 5.04, "dipole_e_Å": 0.03}, {"state": "the leaving gas", "is": "a molecule of WOF₃", "lengths_Å": {"W65–F69": 1.84}, "bonded_neighbours_Å": {"W65": "O66 1.69, F68 1.84, F69 1.84, F67 1.87", "F69": "W65 1.84"}, "bader_charges_e": {"W65": 2.73, "F69": -0.62}, "moments_muB": {"molecule": 1.0, "W65": 0.82}, "homo_lumo_gap_eV": {"r²SCAN+rVV10": 1.91}}]}, "structures": {"about": "Positions in Å of the reacting groups and the atoms that hold them, with the vacuum along +z. The minima and saddles are r²SCAN+rVV10's. The slab is periodic in its plane, so two bonded atoms may be printed a cell apart.", "the path's start": "W49 3.62 5.13 12.61; W50 2.82 7.80 12.87; W53 6.32 5.14 12.75; W54 5.52 7.76 12.60; W61 0.95 5.15 12.67; W62 0.03 7.85 12.67; W65 4.49 6.40 14.65; O66 3.06 7.59 14.79; F67 4.47 5.94 16.49; F68 6.29 5.32 14.82; F69 0.42 6.46 14.22", "the saddle": "W49 3.62 5.19 12.71; W50 2.81 7.83 12.77; W53 6.34 5.14 12.61; W54 5.52 7.72 12.59; W61 0.94 5.12 12.67; W62 0.02 7.83 12.64; W65 3.01 5.97 15.02; O66 2.72 7.75 14.78; F67 1.85 4.82 15.89; F68 4.57 5.85 15.99; F69 0.49 6.45 14.28", "the path's end": "W49 3.63 5.19 12.72; W50 2.81 7.82 12.78; W53 6.34 5.14 12.61; W54 5.51 7.71 12.59; W61 0.94 5.12 12.66; W62 0.02 7.84 12.63; W65 2.67 5.92 14.98; O66 2.65 7.74 14.76; F67 1.70 4.64 15.93; F68 4.17 5.76 16.03; F69 0.56 6.32 14.40"}, "run_times": ["search for an adatom's site with the learned potential PET-MAD and D3(BJ), 2 runs (72 atoms): 414 to 796 s each on 16 vCPUs (AMD EPYC, Intel Xeon).", "r²SCAN+rVV10 relaxation, with the learned potential PET-MAD choosing the steps, 15 runs (67 to 72 atoms): 163 to 628 s each on 16 vCPUs (AMD EPYC, AMD EPYC 9755, Intel Xeon, Intel Xeon Platinum 8488C).", "r²SCAN+rVV10 single point, with a search for lower electronic states, 19 runs (67 to 72 atoms): 493 to 2,994 s each on 16 vCPUs (AMD EPYC, AMD EPYC 9755, Intel Xeon, Intel Xeon 6975P-C).", "r²SCAN+rVV10 relaxations of a molecule in the DFT code, from several shapes and spins (5 atoms): 937 s on 8 vCPUs (AMD EPYC).", "starts for a second search with the learned potential PET-MAD and D3(BJ), 2 runs (72 atoms): 367 to 392 s each on 8 vCPUs (AMD EPYC).", "searches for saddles and their ends with a learned potential, and not DFT, 7 runs (72 atoms): 69 to 193 s each on one shared H100.", "single points on a second search's paths with the learned potential PET-MAD and D3(BJ), 2 runs (72 atoms): 77 to 132 s each on 4 vCPUs (AMD EPYC, Intel Xeon).", "search for the step's paths with the learned potential PET-MAD and D3(BJ), 2 runs (72 atoms): 2,316 to 2,557 s each on 16 vCPUs (AMD EPYC).", "r²SCAN+rVV10 search for saddles and their ends in the DFT code, with the learned potential PET-MAD choosing the steps, 2 runs (72 atoms): 4,395 to 9,787 s each on 16 vCPUs (AMD EPYC 9755, Intel Xeon 6975P-C).", "relaxations with the learned potential PET-MAD and D3(BJ) (67 atoms): 308 s on 8 vCPUs (AMD EPYC).", "r²SCAN+rVV10 relaxation of a molecule in the DFT code, with the learned potential PET-MAD choosing the steps, 2 runs (5 atoms): 155 to 194 s each on 8 vCPUs (AMD EPYC, Intel Xeon).", "r²SCAN+rVV10 single point of a molecule in the DFT code, with a search for lower electronic states, 2 runs (5 atoms): 96 to 105 s each on 8 vCPUs (AMD EPYC, Intel Xeon).", "rev-vdW-DF2 single point of a molecule in the DFT code, with a search for lower electronic states (5 atoms): 97 s on 8 vCPUs (AMD EPYC).", "RPBE single point of a molecule in the DFT code, with a search for lower electronic states (5 atoms): 45 s on 8 vCPUs (AMD EPYC).", "rev-vdW-DF2 single point, with a search for lower electronic states, 2 runs (72 atoms): 473 to 677 s each on 16 vCPUs (AMD EPYC 9755, Intel Xeon 6975P-C).", "RPBE single point, with a search for lower electronic states, 2 runs (72 atoms): 463 to 510 s each on 16 vCPUs (AMD EPYC 9755, Intel Xeon 6975P-C).", "rev-vdW-DF2 single points on 3 structures in the DFT code, with a search for lower electronic states, 2 runs (72 atoms): 1,750 to 2,004 s each on 16 vCPUs (AMD EPYC 9755, Intel Xeon).", "RPBE single points on 3 structures in the DFT code, with a search for lower electronic states, 2 runs (72 atoms): 844 to 1,712 s each on 16 vCPUs (AMD EPYC, AMD EPYC 9755).", "r²SCAN+rVV10 force constants by finite differences in the DFT code, 7 runs (67 to 72 atoms): 694 to 4,612 s each on 16 vCPUs (AMD EPYC, AMD EPYC 9755, Intel Xeon, Intel Xeon 6975P-C, Intel Xeon Platinum 8259CL).", "r²SCAN+rVV10 force constants by finite differences in the DFT code (5 atoms): 376 s on 8 vCPUs (AMD EPYC).", "search for paths from an adatom's other sides with the learned potential PET-MAD and D3(BJ) (72 atoms): 1,193 s on 16 vCPUs (Intel Xeon).", "relaxations with a learned potential, and not DFT (72 atoms): 1 s on one shared H100.", "r²SCAN+rVV10 rough relaxation of a proposed saddle across its mode in the DFT code, with the learned potential PET-MAD choosing the steps (72 atoms): 230 s on 16 vCPUs (AMD EPYC 9755)."]}